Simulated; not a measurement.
{"formula": "ScTi2Nb", "space_group": "P4/mmm", "property": "plasma frequency and Fermi velocity", "method": {"name": "r²SCAN", "program": "The DFT code and BoltzTraP2 26.3.1", "known_error": "In our tests on 28 metals, its plasma frequencies missed the measured ones by 13% in the median and were mostly too high, most of all in the magnets Fe and FeSn, at 1.7 and 2.6 times the measured."}, "notes": ["BoltzTraP2 interpolated the bands from 320 irreducible k-points. The sums over the Fermi surface are at 300 K, without spin–orbit coupling. The plasma frequency is Drude's, unscreened. All electrons are taken to have one mean free path λ, which isn't calculated. Correlations that make electrons heavier are left out.", "These are the figures of the magnetic order that is given, and can change much with that order.", "The remaining notes are on the crystal's structure and ground state.", "r²SCAN can give a metal moments that are too large, or that the real one lacks, and can choose the wrong order."], "values": {"plasma_frequency_eV": 3.2, "rms_fermi_velocity_1e5_m_per_s": 2.23, "resistivity_times_mean_free_path_1e-16_ohm_m2": 11.6, "lowest_plasma_frequency_eV": 2.98, "highest_plasma_frequency_eV": 3.3, "resistivity_times_mean_free_path_along_best_axis_1e-16_ohm_m2": 10.5, "resistivity_times_mean_free_path_along_worst_axis_1e-16_ohm_m2": 14.6}, "structure": {"cell": {"a": 3.381, "c": 6.79}, "sites": [["Sc", "1a", 0, 0, 0], ["Ti", "2h", 0.5, 0.5, 0.2874], ["Nb", "1b", 0, 0, 0.5]], "relaxed_in": "r²SCAN", "starting_structure": "a calculated one from the Alexandria database"}, "ground_state": {"method": "r²SCAN", "program": "dft", "energy_above_hull_meV_per_atom": 76, "magnetic_order": "antiferromagnetic"}, "notes_on_the_results": {"notes": ["The plasma frequency is 3.30 eV in the ab plane and 2.98 along c, with a root mean square of 3.20. On their own k-mesh, these sums have 1.52 states per eV and atom at the Fermi level.", "The resistivity times λ is 10.5 × 10⁻¹⁶ Ω m² in the ab plane and 14.6 along c, with a harmonic mean of 11.6."]}, "run_times": {"this_property": ["r²SCAN single point with band energies, 5 runs (8 atoms, 1,372 k-points, spin-polarised): from 23 s (bands at 60 k-points) to 31 s (bands at 320 k-points) on 16 vCPUs (AMD EPYC), summing to 2.4 min.", "BoltzTraP2, band interpolation and Boltzmann transport, 3 runs (8 atoms, 18 bands): from 5 s (60 irreducible k-points) to 9 s (320 irreducible k-points) on 4 vCPUs (AMD EPYC), summing to 20 s.", "Together these used 39 vCPU-minutes."]}}